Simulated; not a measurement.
{"formula": "Zn2Ga5", "space_group": "R-3m", "property": "Bader charges", "method": {"name": "r²SCAN, with Bader's analysis of the density", "program": "our DFT code", "known_error": "In our tests on over 100 crystals, our DFT code's and VASP's mean charges of an element differed by 0.01 e in the median, and by about 0.3 e at most, in perchlorates, where our DFT code's match a calculation with all the electrons."}, "notes": ["Sites are numbered by element in the order of the structure's list, and are given only where an element's atoms differ by 0.05 e or more.", "A Bader charge is not an oxidation state: in a salt it's usually smaller, and in an alloy it also counts how the atoms share the space.", "Our own script averages the atoms' charges, and gives any maximum of the density on a bond between two like atoms of a non-metal or metalloid to those atoms.", "Electrons between the atoms, as in an electride, count as an atom's unless the density has a maximum there."], "caution": "The crystal's structure or ground state is in some doubt; see the notes after the results.", "values": {"mean_charges_e": {"Zn": -0.08, "Ga": 0.03}, "charges_of_unlike_sites_e": {"Ga1": -0.03, "Ga2": 0.02, "Ga3": 0.08}, "mean_basin_volumes_Å3": {"Zn": 15.5, "Ga": 19.0}}, "structure": {"cell": {"a": 4.061, "c": 26.474}, "sites": [["Zn", "6c", 0, 0, 0.1835], ["Ga", "3a", 0, 0, 0], ["Ga", "6c", 0, 0, 0.284], ["Ga", "6c", 0, 0, 0.4393]], "relaxed_in": "r²SCAN", "starting_structure": "a calculated one from the Alexandria database"}, "ground_state": {"method": "r²SCAN", "program": "our DFT code", "energy_above_hull_meV_per_atom": 105, "magnetic_order": "none"}, "notes_on_the_results": {"notes": ["The remaining notes are on the crystal's structure and ground state.", "The crystal's relaxation moved far from the starting structure.", "Another structure of this formula, one built by analogy with a form of Mg₂Ga₅, in space group I4/mmm, lies 25 meV per atom below the crystal."]}, "run_times": {"this_property": ["Our DFT code, r²SCAN single point with Bader charges (7 atoms, 784 k-points): 19 s on 4 vCPUs (Intel Xeon)."]}}